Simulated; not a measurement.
{"formula": "Y2ZrCo9", "space_group": "R-3m", "property": "magnetic ground state among collinear orders", "method": {"name": "r²SCAN", "program": "dft", "known_error": "On metals of V to Ni other than oxides and halides in our tests, it told rightly whether a magnet has a net moment or is an antiferromagnet in 82 of 96, made strong magnets' net moments 14% too large on average, and gave moments to 13 of 22 that have no magnetic order. Its competing phases and elements may have used any of our builds. Put on one zero, their energies agreed within 0.13 meV per atom in nine of ten, but about one magnetic run in fifty ended in another state."}, "notes": ["The moments are spins alone, and a site's is that within a sphere whose radius is about 0.4 of its atom's shortest bond.", "A label such as Co1 counts that element's sites, in the structure's order.", "Moments that are too large can reverse the polarisation's sign, as they do in iron.", "r²SCAN puts the magnetic metals Cr, Fe and Co too low in energy beside many of their compounds, so one that has been made can seem unstable, most of all where that element is among its competing phases.", "In our tests r²SCAN made most magnetic metals' net moments too large, a few by over half. A weak moment can be several times too large, and even a large one may not be real."], "caution": "Some of these results are doubtful; see the notes after them.", "structure": {"cell": {"a": 4.92, "c": 24.335}, "sites": [["Y", "6c", 0, 0, 0.141], ["Zr", "3a", 0, 0, 0], ["Co", "3b", 0, 0, 0.5], ["Co", "6c", 0, 0, 0.3294], ["Co", "18h", 0.1714, 0.8286, 0.2535]], "relaxed_in": "r²SCAN", "starting_structure": "a calculated one from the Alexandria database"}, "values": {"magnetic_order": "ferromagnetic", "kind_of_order_is_decided_in_this_method": true, "net_moment_μB_per_formula_unit": 11.83, "magnetisation_T": 0.81, "site_moments_μB": {"Y": -0.29, "Zr": -0.49, "Co1": 1.54, "Co2": 1.74, "Co3": 1.68}, "spin_polarisation_at_fermi_level_percent": -59, "list_of_orders": [{"order": "parallel spins on Co1, Co2 and Co3 with Zr opposed", "energy_meV_per_magnetic_atom": 0}, {"order": "spins opposed in none of the Co2–Co3 pairs at 2.36 Å, all at 2.46 Å and none of the Co1–Co3 pairs at 2.52 Å", "energy_meV_per_magnetic_atom": 47}, {"order": "spins opposed in half of the Co2–Co3 pairs at 2.36 Å, half at 2.46 Å and half of the Co1–Co3 pairs at 2.52 Å", "energy_meV_per_magnetic_atom": 77}, {"order": "spins opposed in all of the Co2–Co3 pairs at 2.36 Å, none at 2.46 Å and none of the Co1–Co3 pairs at 2.52 Å", "energy_meV_per_magnetic_atom": 80}]}, "ground_state": {"method": "r²SCAN", "program": "dft", "energy_above_hull_meV_per_atom": 87}, "notes_on_the_results": {"notes": ["By their coarse meshes of k-points, the list's energies can be several meV off.", "The polarisation is averaged over about 0.1 eV, and is negative since it favours the minority spin.", "The opposed moments on Y and Zr are too small to count in the order's name, and over 0.5 μB they would make it ferrimagnetic.", "This is the lowest state found from 14 collinear starts. The list's distances and energies, per Co, are from rougher runs with fewer k-points, on the structure relaxed from parallel spins. With the two compared states relaxed and with the full k-points, the best other state (spins opposed in half of the Co2–Co3 pairs at 2.36 Å, half at 2.46 Å and half of Co1–Co3 at 2.52 Å) lies 39 meV per Co higher. The list leaves out further states, from +83 up.", "The best other state, which lay at +77 meV per Co in the rougher runs, has relaxed into a structure that differs from the ground state's by a strain of up to 3.3% and shifts of up to 0.17 Å. A start with parallel spins that is relaxed from there reaches no clearly lower form."]}}